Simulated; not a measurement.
{"material": "Al0.83Sc0.17N with compensating vacancies on 4.17% of the cation sites and compensating vacancies on 4.17% of the N sites, stress-free", "wanted": "its permittivity, stiffness and piezoelectric constants", "series": ["Wurtzites with 2 anion vacancies and 2 cation vacancies, in a cell of 48 formula units, stress-free: the host changes", "Al0.83Sc0.17N with n anion vacancies and n cation vacancies, in a cell of 48 formula units, stress-free: the number n changes"], "method": "Plane-wave PAW DFT in our DFT code, at 0 K, in a neutral periodic cell of 48 formula units, Al38Sc8N46, with a smooth cutoff centred at 570 eV (510 in HSE06). Structures were searched with the learned potential PET-MAD, and relaxed on the forces of r²SCAN+rVV10. The cations are in one fixed quasi-random arrangement. Vacancies and guest anions are on the lowest sites that a search of the stress-free phase found. The cell's a and c are relaxed, and it keeps its hexagonal shape. Values in r²SCAN, PBEsol, LDA and HSE06 are each relaxed again in that functional, on its own lattice. Gaps are between the last filled and the first empty level on four k-points that include Γ, after a search for lower electronic states. Optical permittivities and Born charges are by perturbation theory, on k-points that our DFT code refines. The ions' harmonic response, the stiffness and the Berry phases are by finite differences on the k-point (¼, ¼, ¼), and in HSE06 on those four points.", "definitions": "Permittivities are relative and at fixed strain, stiffnesses are at fixed field, and piezoelectric constants are the proper ones. All are those of one domain, with no part from moving walls, hopping defects or a change of phase. Axis 3 is c, from a cation to the anion that it bonds along c, and the tensors are averaged about it. d33f = e33/C33 and e31f = e31 − e33·C13/C33 are a clamped film's, kt² = e33²/(e33² + ε₀·ε33·C33), and the sound speed is the longitudinal one at open circuit. The effective polar frequency is that at which one vibration with all the Born charges' strength would give the ions' part of the permittivity. The shifts are means along axis 3, for a field or a strain along it, and linearity is tested only there. Coordinations are Hoppe's effective ones.", "known_errors": ["Mean errors of r²SCAN+rVV10 against measurements at room temperature, with marks that were set beforehand: undoped wurtzites' stiffness, 5% on 15 values (mark 10%); undoped wurtzites' piezoelectric constants, 17% on 6 values (mark 20%); undoped wurtzites' static permittivity, 8% on 5 values (mark 15%); AlScN's stiffness, 5% on 14 values (mark 10%) and 8% on 6 changes with doping (mark 50%); AlScN's piezoelectric constants e, 10% on 11 values (mark 20%) and 22% on 2 changes with doping (mark 50%); AlScN's piezoelectric constants d, 13% on 7 values (mark 30%); d33 in wurtzite alloys other than AlScN, 57% on 4 values (mark 30%), which misses; their gain in d33, 37% on 6 changes with doping (mark 50%); AlN alloys' coupling, 36% on 7 values (mark 30%) and 65% on 2 changes with doping (mark 50%), which misses; AlN alloys' sound speed, 6% on 5 values (mark 7%) and 20% on 3 changes with doping (mark 50%); AlN alloys' static permittivity, 19% on 8 values (mark 20%); wurtzites' optical permittivity, 12% on 11 values (mark 10%) and 37% on 5 changes with doping (mark 50%), which misses.", "For AlN and its alloys alone, the sizes were off by these amounts: static permittivity −35 to +15% (9 values); constants e −13 to +24% (14 values); constants d −22 to +28% (9 values); coupling −4 to +94% (7 values); stiffness −16 to +14% (19 values); optical permittivity −6 to −3% (3 values).", "Most alloys' measured values are films' or resonators', and laboratories differ by up to about half, so that error may not all be the method's. Strained films, GaN's piezoelectric constants and hosts other than AlN, GaN and ZnO weren't checked against measurements.", "Against denser k-meshes, in three alloys, the semilocal permittivities, stiffnesses and e33 moved by 0.2% at most, and the shears' e by under 2%.", "In 8 polar cells VASP, along our DFT code's patterns of shifts, differed on average by 12.6% in the ions' part of ε33, 1.2% in e33 and 0.3% in C33.", "In 12 nitride alloys, the standard deviation between two or three quasi-random arrangements was 0 to 8% in e33, 1 to 12% in d33f and 0 to 5% in ε33."], "phases": {"wurtzite": {"static_permittivity_33": {"r²SCAN+rVV10": 12.79, "r²SCAN": 12.68, "PBEsol": 13.62, "LDA": 13.4, "HSE06": 12.39}, "static_permittivity_11": {"r²SCAN+rVV10": 8.81, "r²SCAN": 8.79, "PBEsol": 9.41, "LDA": 9.25, "HSE06": 8.54}, "optical_permittivity_33": {"r²SCAN+rVV10": 4.88, "r²SCAN": 4.83, "PBEsol": 5.35, "LDA": 5.29, "HSE06": 4.61}, "optical_permittivity_11": {"r²SCAN+rVV10": 4.75, "r²SCAN": 4.71, "PBEsol": 5.2, "LDA": 5.15, "HSE06": 4.47}, "e33_C_per_m2": {"r²SCAN+rVV10": 2.15, "r²SCAN": 2.09, "PBEsol": 2.29, "LDA": 2.39, "HSE06": 2.18}, "e31_C_per_m2": {"r²SCAN+rVV10": -0.77, "r²SCAN": -0.73, "PBEsol": -0.77, "LDA": -0.81, "HSE06": -0.72}, "e15_C_per_m2": {"r²SCAN+rVV10": -0.27, "r²SCAN": -0.25, "PBEsol": -0.27, "LDA": -0.29, "HSE06": -0.26}, "d33_pm_per_V": {"r²SCAN+rVV10": 16.1, "r²SCAN": 15.2, "PBEsol": 20.2, "LDA": 20.9, "HSE06": 16.4}, "d31_pm_per_V": {"r²SCAN+rVV10": -5.8, "r²SCAN": -5.4, "PBEsol": -7.1, "LDA": -7.3, "HSE06": -5.8}, "d15_pm_per_V": {"r²SCAN+rVV10": -2.8, "r²SCAN": -2.6, "PBEsol": -3.0, "LDA": -3.0, "HSE06": -2.6}, "d33f_pm_per_V": {"r²SCAN+rVV10": 10.13, "r²SCAN": 9.73, "PBEsol": 12.12, "LDA": 12.28, "HSE06": 10.39}, "e31f_C_per_m2": {"r²SCAN+rVV10": -1.88, "r²SCAN": -1.77, "PBEsol": -2.07, "LDA": -2.21, "HSE06": -1.86}, "thickness_coupling_kt2_percent": {"r²SCAN+rVV10": 16.2, "r²SCAN": 15.3, "PBEsol": 18.7, "LDA": 19.8, "HSE06": 17.1}, "C33_GPa": {"r²SCAN+rVV10": 213, "r²SCAN": 215, "PBEsol": 189, "LDA": 194, "HSE06": 210}, "C11_GPa": {"r²SCAN+rVV10": 302, "r²SCAN": 302, "PBEsol": 282, "LDA": 295, "HSE06": 304}, "C12_GPa": {"r²SCAN+rVV10": 133, "r²SCAN": 130, "PBEsol": 129, "LDA": 138, "HSE06": 133}, "C13_GPa": {"r²SCAN+rVV10": 109, "r²SCAN": 107, "PBEsol": 107, "LDA": 114, "HSE06": 110}, "C44_GPa": {"r²SCAN+rVV10": 97, "r²SCAN": 97, "PBEsol": 90, "LDA": 94, "HSE06": 99}, "sound_speed_along_c_km_per_s": {"r²SCAN+rVV10": 8.91, "r²SCAN": 8.94, "PBEsol": 8.55, "LDA": 8.62, "HSE06": 8.92}, "gap_eV": {"r²SCAN+rVV10": 1.17, "r²SCAN": 1.23, "PBEsol": 0.93, "LDA": 0.92, "HSE06": 2.0}, "lattice_constants_A": {"r²SCAN+rVV10": [3.202, 4.951], "r²SCAN": [3.205, 4.966], "PBEsol": [3.211, 4.947], "LDA": [3.187, 4.899], "HSE06": [3.205, 4.951]}, "what_explains_them_in_r²SCAN+rVV10": {"c_over_a": 1.546, "mean_u": 0.4032, "least_and_most_buckling_of_a_column_A": [0.04, 0.63], "volume_per_cation_site_A3": 21.98, "density_g_per_cm3": 3.193, "by_element": {"Al": {"coordination": 3.9, "bond_A": 1.892, "bader_charge_e": 2.49, "born_charge_11_33_e": [2.56, 2.68], "shift_against_N_pm_per_MV_per_cm": 0.28, "shift_against_N_pm_per_percent_of_strain": 0.99}, "Sc": {"coordination": 3.8, "bond_A": 2.06, "bader_charge_e": 1.88, "born_charge_11_33_e": [3.0, 3.21], "shift_against_N_pm_per_MV_per_cm": 0.67, "shift_against_N_pm_per_percent_of_strain": 2.33}, "N": {"coordination": 3.8, "bond_A": 1.909, "bader_charge_e": -2.39, "born_charge_11_33_e": [-2.64, -2.77]}}, "largest_shear_stress_that_the_held_shape_leaves_GPa": 0.7, "vacancies'_and_guest_anions'_sites": [{"what": "cation vacancy", "bonded_sites": ["N", "N", "vacancy", "vacancy"], "nearest_vacancy_A": 1.9}, {"what": "cation vacancy", "bonded_sites": ["N", "N", "N", "vacancy"], "nearest_vacancy_A": 1.9}, {"what": "anion vacancy", "bonded_sites": ["Al", "Al", "Sc", "vacancy"], "nearest_vacancy_A": 1.9}, {"what": "anion vacancy", "bonded_sites": ["Al", "Sc", "vacancy", "vacancy"], "nearest_vacancy_A": 1.9}], "effective_polar_frequency_11_33_per_cm": [626, 471], "ions'_part_of_the_permittivity_33": {"linear": 7.91, "between fields of ±1 MV/cm": 7.9}, "with_the_ions_clamped": {"e33_C_per_m2": -0.35, "C33_GPa": 368}, "ions'_part_of_e33_C_per_m2": {"linear": 2.5, "between strains of ±0.5%": 2.51}}}}, "changes": {"from": "AlN with Sc on 16.7% of the cation sites, stress-free", "the wurtzite phase's static permittivity along c": {"r²SCAN+rVV10": 1.87, "r²SCAN": 1.74, "PBEsol": 1.96, "LDA": 1.99, "HSE06": 1.53, "methods_agree_on_the_sign": "yes"}, "the wurtzite phase's e33, in C/m²": {"r²SCAN+rVV10": 0.16, "r²SCAN": 0.17, "PBEsol": 0.21, "LDA": 0.21, "HSE06": 0.17, "methods_agree_on_the_sign": "yes"}, "the wurtzite phase's d33 with its plane clamped, in pm/V": {"r²SCAN+rVV10": 3.15, "r²SCAN": 3.02, "PBEsol": 4.13, "LDA": 4.18, "HSE06": 3.28, "methods_agree_on_the_sign": "yes"}, "the wurtzite phase's thickness coupling kt², in %": {"r²SCAN+rVV10": 3.6, "r²SCAN": 3.5, "PBEsol": 4.9, "LDA": 4.9, "HSE06": 4.2, "methods_agree_on_the_sign": "yes"}, "the wurtzite phase's C33, in GPa": {"r²SCAN+rVV10": -72, "r²SCAN": -72, "PBEsol": -71, "LDA": -75, "HSE06": -73, "methods_agree_on_the_sign": "yes"}}, "r²SCAN+rVV10_structure_of_the_wurtzite_phase": {"cell_A": [[9.607, 0.0, 0.0], [0.0, 11.093, 0.0], [0.0, 0.0, 9.902]], "fractional_positions": {"Al": "0.0002 0.0001 0.0037; 0.1603 0.2460 0.0057; 0.9967 0.1636 0.2565; 0.1619 0.4091 0.2545; 0.9979 0.9997 0.5065; 0.1601 0.2500 0.5046; 0.0008 0.1597 0.7520; 0.1618 0.4154 0.7577; 0.0064 0.4975 0.0038; 0.1632 0.7517 0.0191; 0.9928 0.6623 0.2522; 0.1567 0.9251 0.2224; 0.9954 0.4983 0.5059; 0.1584 0.7560 0.4256; 0.9634 0.6480 0.7657; 0.3329 0.9982 0.0132; 0.5038 0.2520 0.0072; 0.3326 0.1773 0.2523; 0.5045 0.4060 0.2592; 0.5052 0.2452 0.5021; 0.3317 0.1919 0.7680; 0.3316 0.4912 0.0096; 0.4991 0.7553 0.9985; 0.5145 0.9218 0.2479; 0.5082 0.7535 0.5112; 0.8338 0.2467 0.0015; 0.6696 0.1579 0.2539; 0.6741 0.9974 0.5196; 0.8342 0.2479 0.5064; 0.6728 0.1663 0.7497; 0.8375 0.4113 0.7589; 0.6645 0.4994 0.0001; 0.8400 0.7539 0.0030; 0.8344 0.9220 0.2547; 0.6774 0.5020 0.5097; 0.8352 0.7524 0.5048; 0.6708 0.6710 0.7568; 0.8528 0.9204 0.7497", "Sc": "0.3323 0.9985 0.4515; 0.5032 0.4212 0.7420; 0.3420 0.6629 0.2342; 0.3283 0.5007 0.4920; 0.3250 0.6828 0.7500; 0.6611 0.9956 0.9641; 0.8333 0.4118 0.2454; 0.6713 0.6700 0.2470", "N": "0.9903 0.0072 0.1963; 0.1611 0.2467 0.1957; 0.9984 0.1667 0.4476; 0.1473 0.4104 0.4440; 0.0068 0.0044 0.6912; 0.1663 0.2508 0.6987; 0.9993 0.1655 0.9443; 0.1665 0.4113 0.9490; 0.0136 0.5053 0.1910; 0.1546 0.7503 0.2180; 0.9964 0.6625 0.4469; 0.1475 0.9177 0.4286; 0.0004 0.4979 0.7000; 0.0074 0.6645 0.9447; 0.1675 0.9162 0.0079; 0.3383 0.0076 0.2221; 0.5040 0.2450 0.1987; 0.3311 0.1853 0.4442; 0.5179 0.4118 0.4562; 0.4974 0.2346 0.6927; 0.3317 0.1662 0.9521; 0.4966 0.4167 0.9511; 0.3341 0.4767 0.2079; 0.5051 0.7645 0.1894; 0.3305 0.6860 0.4549; 0.5196 0.9121 0.4462; 0.3145 0.5023 0.6999; 0.5057 0.7282 0.6969; 0.3281 0.6618 0.9749; 0.4787 0.9124 0.9559; 0.6729 0.0001 0.1925; 0.8326 0.2362 0.1921; 0.6695 0.1631 0.4488; 0.8345 0.4150 0.4549; 0.6923 0.0069 0.7075; 0.8379 0.2529 0.6980; 0.6655 0.1845 0.9391; 0.8379 0.4180 0.9539; 0.6521 0.4934 0.1890; 0.8496 0.7579 0.1911; 0.6714 0.6654 0.4563; 0.8343 0.9146 0.4481; 0.6892 0.5068 0.7025; 0.8380 0.7513 0.6965; 0.6717 0.6684 0.9516; 0.8533 0.9079 0.9390"}}, "run_times": ["one phase's search with PET-MAD, and its r²SCAN+rVV10 relaxations in our DFT code, 2 runs (92 atoms): 1,387 to 2,874 s each on 8 vCPUs (Intel Xeon).", "r²SCAN+rVV10 relaxations and responses to fields and strains, for 1 phase, in our DFT code (92 atoms): 1,480 s on 16 vCPUs (AMD EPYC 9755).", "the phases relaxed again in r²SCAN, in our DFT code, with steps from PET-MAD (92 atoms): 91 s on 8 vCPUs (Intel Xeon).", "r²SCAN relaxations and responses to fields and strains, for 1 phase, in our DFT code (92 atoms): 1,182 s on 16 vCPUs (Intel Xeon).", "the phases relaxed again in PBEsol, in our DFT code, with steps from PET-MAD (92 atoms): 174 s on 8 vCPUs (Intel Xeon).", "PBEsol relaxations and responses to fields and strains, for 1 phase, in our DFT code (92 atoms): 767 s on 16 vCPUs (Intel Xeon).", "the phases relaxed again in LDA, in our DFT code, with steps from PET-MAD (92 atoms): 161 s on 8 vCPUs (Intel Xeon).", "LDA relaxations and responses to fields and strains, for 1 phase, in our DFT code (92 atoms): 549 s on 16 vCPUs (AMD EPYC 9755).", "HSE06 relaxations and responses to fields and strains, for 1 phase, in our DFT code (92 atoms): 6,015 s on 16 vCPUs (Intel Xeon)."]}